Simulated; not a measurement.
{"formula": "K2Zn(H2P2O7)2·2H2O", "space_group": "P-1", "property": "point defect", "of": {"defect": "Al on Zn's site"}, "method": {"name": "r²SCAN supercell at one k-point, searched from several starting structures in PBEsol, relaxed in VASP, given its energies by single points in our DFT code, corrected for its size, and set against HSE06's band edges", "program": "VASP 6.6.1 for the supercells' structures, with our DFT code for their energies, our DFT code for the band edges and the permittivity, and pydefect 0.10.1 for the correction", "known_error": "Twenty donors' levels were 0.15 eV from measured ones on average, but the seven deeper than 0.1 eV were 0.4 off and the worst 1.4; formation energies were 0.5 eV off for Schottky and Frenkel pairs, nearly all in halides, and a like calculation of neutral oxygen vacancies was 0.8 eV off. All those tests but the oxygen vacancies' had VASP's energies for the supercells, and not our DFT code's. The cells weren't relaxed again in our DFT code, which would usually change the energies only slightly."}, "notes": ["Charges from +1 to −1 were calculated, in a supercell of 93 atoms whose images lie 9.6 Å apart. There, at one mean-value k-point, away from Γ, VASP relaxed eleven defect structures with PBEsol, and then, with r²SCAN, the best at each charge that the defect held. A relaxation stops, often at its first step in the second functional, once it is predicted to gain under 4 meV more in the first or 8 meV in the second, and that gain is counted. One that runs out of steps may have up to 50 meV left. The size correction (after Kumagai and Oba) uses a static permittivity of 5.1 to 6.6 by axis.", "The remaining notes are on the crystal's structure and ground state.", "The gap in r²SCAN is typically 20 to 30% too narrow, by our tests."], "caution": "Some of these results are doubtful; see the notes after them.", "values": {"host_band_gap_eV": 7.13, "stable_charges": [1, 0], "further_charges_may_be_stable": true, "transition_levels": [{"charges": "+1/0", "above_valence_band_eV": null, "below_conduction_band_eV": null}], "formation_energy_with_fermi_level_at_valence_band_top_eV": {"+1": -2.82, "0": null}, "formation_energy_with_fermi_level_in_mid_gap_eV": 0.75, "growth_for_these_energies": {"favours_the_defect": "most", "chemical_potentials_from_elements_at_0_K_eV": {"Al": -6.54, "Zn": -2.08}, "in_equilibrium_with": ["H₂ gas at 1000 K and 1 bar", "solid K(H₃PO₄)(H₂PO₄) from the Materials Project", "solid KZn₂(HPO₄)(PO₄) from the Materials Project", "solid KH₂PO₄ from the Materials Project", "solid KZn(HPO₄)(H₂PO₄)·H₂O from the Materials Project", "solid KAlH₄P₄O₁₄ from the Materials Project"]}, "unpaired_electrons": {"+1": 0, "0": 1}}, "structure": {"cell": {"a": 6.835, "b": 7.364, "c": 7.549, "alpha": 80.39, "beta": 72.46, "gamma": 82.96}, "sites": [["K", "2i", 0.3898, 0.7611, 0.2008], ["Zn", "1a", 0, 0, 0], ["H", "2i", 0.113, 0.3133, 0.7837], ["H", "2i", 0.1278, 0.1747, 0.642], ["H", "2i", 0.2508, 0.4529, 0.0315], ["H", "2i", 0.4477, 0.2259, 0.4266], ["P", "2i", 0.179, 0.2232, 0.2539], ["P", "2i", 0.2502, 0.6873, 0.7409], ["O", "2i", 0.0487, 0.2084, 0.7657], ["O", "2i", 0.0626, 0.7345, 0.6484], ["O", "2i", 0.2079, 0.1046, 0.1027], ["O", "2i", 0.2432, 0.8242, 0.8697], ["O", "2i", 0.2417, 0.488, 0.8317], ["O", "2i", 0.2661, 0.1433, 0.413], ["O", "2i", 0.2671, 0.4153, 0.1639], ["O", "2i", 0.4343, 0.7099, 0.5591]], "relaxed_in": "r²SCAN", "starting_structure": "a measured one from the Crystallography Open Database"}, "ground_state": {"method": "r²SCAN", "program": "our DFT code", "energy_above_hull_meV_per_atom": 0, "magnetic_order": "none"}, "notes_on_the_results": {"notes": ["Aligned by the mean electrostatic potential, HSE06's valence-band top lies 0.93 eV below r²SCAN's, and its conduction-band bottom 0.36 eV above r²SCAN's, whose gap is 5.84 eV with the supercell's settings. Unless it is said below, a deep level stays put while those edges move, so its depth changes by that edge's shift.", "The formation energies and levels are from single points in our DFT code with r²SCAN, at the same k-point, on the structures that VASP relaxed: the perfect cell's and the defect's at charges of +1, 0 and −1, and also as the trapped electron distorts it. The elements' energies are our DFT code's too, as the chemical potentials are. The structures, the spins, the orbitals that decide which states count and the relaxation that follows a capture are VASP's. So are r²SCAN's own gap and band edges above.", "It isn't known whether the defect can turn negative.", "At a charge of +1, it has 6 O at 1.88 to 1.93 Å, where Zn had 6 O at 2.08 to 2.11 Å. At a charge of 0 the defect has the localised electron. 31% of its orbital is on one P, with 52% in all on two O nearby. The P's 4 bonds to O, of 1.49 to 1.60 Å, lengthen by between 0.05 and 0.18 Å. At one O, the angle between its two bonds closes from 91° to 55°. Another bond of 1.51 Å, between one H and one O, shortens by 0.49 Å.", "The following capture's numbers are only for information, and aren't settled, since the energy of one of its two charges isn't. At a charge of 0 the defect can capture a hole from the valence-band top, which frees 5.41 eV. The atoms then move, by 5.4 amu^½ Å in mass-weighted distance, and give 4.16 eV to phonons, so the emission peaks at 1.26 eV. Of that relaxation, 0.53 eV is the correction for the cell's size, mostly for the ions' polarisation beyond it. The motion and its forces are only those within the cell. By the forces that set off that motion, the phonons' mean energy is 80 meV, and so the Huang–Rhys factor is 52. That makes the band 1.36 eV wide at half its height in the cold, and 1.42 eV at 300 K. The two states' parabolas cross 0.09 eV up, which is the classical barrier to capture without light. Any error in HSE06's gap passes into these energies.", "At a charge of −1 the extra electrons spread widely from each of the search's usual starting structures that settled in PBEsol, whose conduction band lies too low. So four distorted starting structures were relaxed again at a k-point where that band lies 0.65 eV higher. The lowest structure that kept those electrons localised was relaxed in r²SCAN at the usual k-point, and kept them there too.", "At a charge of 0 the electron is loosely trapped. In our tests such ones came out up to 1.1 eV deeper than in HSE06, so that charge's energy and levels aren't settled.", "These numbers aren't settled, and are only for information. With the Fermi level at the valence-band top, the formation energy came out at 2.59 eV at a charge of 0. A localised carrier's energy is from an orbital of the distorted cell without it, and moves with its band edge from r²SCAN to HSE06. Counted from the valence-band top, the runs put the level (+1/0) at 5.41 eV.", "With the Fermi level at the valence-band top, the formation energy is 11.57 eV at a charge of −1. By these runs that charge is never stable, and in a larger cell the defect may not keep it.", "H₂ and O₂ are taken as no richer than at 1000 K and 1 bar, and all else is at 0 K. With the Fermi level less than 2.82 eV above the valence-band top its energy is below zero, so it would form until it had pushed the Fermi level back.", "Only the nearest neighbours are listed, so longer bonds may be left out. HSE06 often makes so wide a gap too narrow, by a few tenths of an eV or, in the widest, by over 2 eV, so levels may lie further from one edge or both than is given, and one just inside the true gap may be missed. The edges' error also passes into the formation energies of charged states, and of those with a shallow or localised carrier."]}, "run_times": {"this_property": ["Our DFT code, r²SCAN single point (31 atoms, 36 k-points): 9 s on 16 vCPUs (AMD EPYC).", "Our DFT code, HSE06 single point with band energies (31 atoms, 3×3×3 k-mesh, bands at 1 k-point): 2.9 min on 16 vCPUs (AMD EPYC).", "Our DFT code, r²SCAN single point with band energies (31 atoms, 60 k-points, bands at 4 k-points): 11 s on 16 vCPUs (AMD EPYC).", "Our DFT code, r²SCAN DFPT Γ-point phonons, permittivity and Born charges with their ground state (31 atoms, 36 k-points, further k-points of its own for the field's response): 97 s on 16 vCPUs (AMD EPYC).", "pydefect, finite-size charge corrections, 15 runs: 2 to 5 s each on 4 vCPUs, summing to 41 s.", "Our DFT code, r²SCAN single point, 5 runs (93 atoms, 1 k-point): from 17 s (charged cell) to 41 s (spin-polarised) on 4 vCPUs (Intel Xeon), summing to 2.1 min.", "Our DFT code, r²SCAN single point with band energies (31 atoms, 60 k-points, bands at 13 k-points): 2.1 min on 4 vCPUs (Intel Xeon).", "Its runs, timed or not, include those on the perfect crystal, and any on an element, but not those behind its hull of competing phases."]}}